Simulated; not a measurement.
{"material": "amorphous C₆₁Si₃₃H₆ at 2.788 g/cm³", "nominal_atomic_percent": {"C": 61.0, "H": 6.0, "Si": 33.0}, "how_its_cells_were_made": "Learned potentials (NEPs) cooled 6 melts of about 103 atoms (starting temperature 4000 K) at 8.7 to 8.8 K/ps, at the stated density. Of several coolings of each, the amorphous one of lowest energy was annealed by the learned potential PET-MAD. The amorphous ones were 4 from the NEP fitted to PBEsol. VASP, in r²SCAN+rVV10 without spin, then relaxed each glass's atoms at 0 K. Springs hindered gas molecules from forming while it was hot. The density is an input. So fast a quench leaves far more dangling bonds than a real film has, and the composition may really crystallise or unmix.", "cell": "Number 4 of 4. One cell's values scatter about the glass's.", "atoms_in_the_cell": {"C": 63, "H": 6, "Si": 34}, "structure": {"method": "A learned potential's quench, last relaxed in r²SCAN+rVV10 by our DFT code.", "cubic_cell_side_angstrom": 10.076, "positions_angstrom": {"C": [[4.64, 8.87, 1.98], [0.83, 4.6, 3.84], [2.7, 6.0, 7.04], [4.16, 1.17, 7.21], [1.46, 5.68, 2.87], [6.54, 0.98, 3.47], [8.05, 3.92, 3.48], [6.9, 1.96, 9.76], [3.97, 8.85, 6.16], [3.31, 0.86, 3.93], [8.58, 6.94, 9.29], [9.77, 7.24, 3.76], [1.94, 8.15, 3.25], [3.78, 4.3, 4.63], [2.98, 4.99, 0.42], [1.07, 8.81, 6.0], [1.24, 9.67, 8.27], [9.73, 6.47, 4.97], [4.91, 2.57, 1.53], [9.22, 1.04, 1.71], [2.09, 2.13, 2.09], [4.04, 5.55, 1.47], [9.58, 4.62, 7.71], [9.91, 7.62, 9.31], [2.16, 1.89, 3.58], [6.08, 5.87, 6.09], [9.12, 7.16, 6.21], [7.17, 1.42, 6.52], [4.62, 3.84, 7.63], [2.46, 8.87, 8.72], [1.68, 3.02, 6.45], [3.08, 7.39, 4.05], [1.52, 0.72, 1.95], [0.94, 7.03, 3.1], [6.99, 7.11, 1.56], [1.35, 0.07, 6.73], [8.06, 8.85, 4.7], [6.79, 5.62, 4.78], [0.34, 5.27, 5.08], [6.96, 5.22, 7.2], [2.25, 2.33, 9.37], [6.72, 4.48, 0.13], [0.37, 0.38, 1.04], [7.38, 8.63, 1.15], [8.53, 9.42, 8.26], [0.16, 7.96, 6.9], [7.99, 8.02, 5.79], [9.63, 1.91, 8.51], [9.65, 4.54, 0.84], [5.29, 8.82, 5.37], [2.25, 7.72, 9.45], [9.18, 8.64, 3.68], [4.95, 3.2, 4.7], [8.47, 2.12, 5.85], [7.39, 3.24, 9.73], [9.98, 8.75, 8.25], [9.65, 1.75, 2.97], [5.75, 1.49, 0.59], [5.08, 6.8, 9.1], [7.75, 4.65, 4.68], [0.97, 7.17, 9.93], [0.88, 1.03, 3.44], [5.73, 8.08, 8.36]], "H": [[1.58, 3.21, 9.34], [8.12, 9.19, 7.27], [8.53, 1.58, 1.07], [5.0, 1.01, 10.02], [0.81, 7.17, 7.29], [5.88, 3.72, 4.5]], "Si": [[5.6, 4.39, 1.66], [8.54, 6.09, 7.65], [6.18, 10.03, 1.82], [4.82, 7.99, 3.71], [4.21, 5.09, 6.28], [2.12, 3.41, 4.65], [4.89, 1.89, 3.4], [8.05, 5.78, 0.59], [1.17, 5.57, 0.91], [4.2, 9.37, 7.92], [5.43, 2.4, 6.55], [6.26, 7.7, 6.48], [5.05, 7.13, 0.95], [0.75, 9.34, 4.25], [3.33, 5.68, 3.25], [6.67, 0.01, 5.05], [3.12, 3.03, 0.79], [6.29, 6.23, 3.13], [5.81, 5.0, 8.64], [1.1, 4.79, 6.74], [9.01, 9.29, 1.86], [9.21, 3.58, 9.22], [3.26, 6.26, 8.92], [2.93, 9.57, 2.51], [8.28, 3.98, 6.35], [3.13, 2.62, 7.76], [0.22, 1.75, 6.71], [8.11, 2.1, 3.95], [7.95, 1.1, 8.34], [7.39, 8.4, 9.31], [0.87, 1.0, 9.41], [2.67, 7.61, 5.89], [9.67, 3.71, 2.61], [3.14, 0.4, 5.86]]}}, "density": {"method": "It's an input.", "g_per_cm3": 2.79}, "pressure": {"method": "The static pressure at that density, in r²SCAN+rVV10 by our DFT code.", "known_error": "It was within 1.5 GPa of VASP's in 19 films. It depends on the quench, and isn't a prediction of a deposited film's stress.", "gpa": -5.3}, "thermal_conductivity": {"method": "Calculated by the harmonic theory of Allen and Feldman, in r²SCAN+rVV10 without spin, by our plane-wave PAW DFT code. That relaxed the cell's atoms again at its volume, to 0.003 eV/Å, and found its force constants by perturbation theory, at 500 eV and the k-point (¼, ¼, ¼). They were interpolated to 4×4×4 wavevectors. The long-ranged forces of the Born charges are left out in this cell, where the filled and empty levels at that k-point, which may be a defect's, lie within 0.5 eV, and the levels there are smeared by 0.05 eV. A mode's diffusivity sums its couplings to the others by the heat flux, and we gave that sum's delta function a Gaussian's standard deviation of 2 meV, which is four spacings of the lower half of the modes. The modes have Bose–Einstein statistics, and the structure is frozen at every temperature. Anharmonicity, the long free paths of sound waves, any electrons' heat and a film's interfaces are left out.", "known_error": "It failed its check, and can read far too low. For 17 films of silicon nitride, silicon and carbon at room temperature, it gave a median 0.7 of the measured value, and 0.4 to 1.0 for eight in ten. It told them apart no better than one constant does. Hydrogenated silicon came out at a third of the measured value, and a bulk diamond-like carbon at under a tenth. Three carbon films read 0.8 to 1.5 at room temperature, and 0.4 to 0.9 at 100 K.", "cautions": ["Some of these results are doubtful; see the notes after them."], "at_300_k_w_per_m_k": 1.3, "along_x_y_and_z_at_300_k_w_per_m_k": [1.36, 1.32, 1.22], "by_temperature_w_per_m_k": {"100 K": 0.509, "150 K": 0.821, "200 K": 1.04, "250 K": 1.2, "300 K": 1.3, "400 K": 1.43, "500 K": 1.5, "600 K": 1.55}, "notes_on_the_results": {"cautions": ["In this cell, halving or doubling the Gaussian changes the value at 300 K by 15%.", "In this cell, halving or doubling the Gaussian changes the value at 100 K by 31%."]}}, "notes_on_the_results": {"remarks": ["2 of the 6 melts ended with crystallites or stacked layers, and are left out."]}, "run_times": ["r²SCAN+rVV10 relaxation, perturbation theory and Allen–Feldman sums in our DFT code (103 atoms): 375 s on 16 vCPUs (AMD EPYC)."]}